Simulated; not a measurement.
{"formula": "In7GaP8", "space_group": "F-43m", "property": "point defect", "of": {"defect": "P on In's site", "site": ["In", "4a", 0, 0, 0]}, "method": {"name": "r²SCAN+rVV10 supercell at one k-point, searched from several starting structures in PBEsol, corrected for its size, and set against HSE06's band edges", "program": "VASP 6.6.1, with our DFT code for the band edges and the permittivity, and pydefect 0.10.1 for the correction", "known_error": "This sort of defect wasn't checked systematically, but donors' levels deeper than 0.1 eV were 0.4 eV from measured ones on average, and anion vacancies' 0.6 eV; formation energies were 0.5 eV off for Schottky and Frenkel pairs, nearly all in halides, and a like calculation of neutral oxygen vacancies was 0.8 eV off."}, "notes": ["Only the nearest neighbours are listed, so longer bonds may be left out."], "caution": "Some of these results are doubtful; see the notes after them.", "structure": {"cell": {"a": 11.661}, "sites": [["In", "4a", 0, 0, 0], ["In", "24g", 0.0004, 0.25, 0.25], ["Ga", "4b", 0.5, 0.5, 0.5], ["P", "16e", 0.3804, 0.3804, 0.3804], ["P", "16e", 0.875, 0.875, 0.875]], "relaxed_in": "r²SCAN+rVV10", "starting_structure": "an ordered model of a disordered alloy, made by putting other elements into a structure from the Materials Project or the Crystallography Open Database and relaxing it with the learned potential PET-OMat"}, "values": {"host_band_gap_eV": 1.41, "stable_charges": [2, 1, 0], "further_charges_may_be_stable": true, "transition_levels": [{"charges": "+2/+1", "above_valence_band_eV": 0.92, "below_conduction_band_eV": 0.49}, {"charges": "+1/0", "above_valence_band_eV": 1.16, "below_conduction_band_eV": 0.25}], "formation_energy_with_fermi_level_at_valence_band_top_eV": {"+2": -0.21, "+1": 0.7, "0": 1.86}, "formation_energy_with_fermi_level_in_mid_gap_eV": 1.19, "growth_for_these_energies": {"favours_the_defect": "most", "chemical_potentials_from_elements_at_0_K_eV": {"P": 0.0, "In": -0.7}, "in_equilibrium_with": ["the phases into which the crystal would decompose, in its place", "elemental P", "solid GaP from the Materials Project"]}, "opposite_growth": {"chemical_potentials_from_elements_at_0_K_eV": {"P": -0.7, "In": 0.0}, "in_equilibrium_with": ["the phases into which the crystal would decompose, in its place", "elemental In", "solid GaP from the Materials Project"], "adds_to_formation_energy_eV": 1.41}, "unpaired_electrons": {"+2": 0, "+1": 1, "0": 0}, "capture_of_a_carrier": {"charge_before": 1, "captures": "hole", "zero_phonon_line_eV": 0.92, "relaxation_energy_eV": 0.22, "mean_phonon_energy_meV": 33, "huang_rhys_factor": 6.6, "classical_barrier_to_nonradiative_capture_eV": 0.56, "emission_peak_if_radiative_eV": 0.7, "emission_width_at_300_K_eV": 0.26}}, "ground_state": {"method": "r²SCAN+rVV10", "program": "our DFT code", "energy_above_hull_meV_per_atom": 14, "magnetic_order": "none"}, "notes_on_the_results": {"notes": ["Charges from +2 to 0 were calculated, in a supercell of 64 atoms whose images lie 11.7 Å apart. There, at one mean-value k-point, away from Γ, VASP relaxed ten defect structures with PBEsol, and then, with r²SCAN+rVV10, the best at each charge that the defect held. A relaxation stops, often at its first step in the second functional, once it is predicted to gain under 4 meV more in the first or 8 meV in the second, and that gain is counted. One that runs out of steps may have up to 50 meV left. The size correction (after Kumagai and Oba) uses a static permittivity of 12.5. Of two sites it is on the one that is lowest at a charge of +2, by 0.37 eV in PBEsol. Its other charges were started only there, and on another site its levels may differ.", "Aligned by the mean electrostatic potential, HSE06's valence-band top lies 0.23 eV below r²SCAN+rVV10's, and its conduction-band bottom 0.16 eV above r²SCAN+rVV10's, whose gap is 1.02 eV with the supercell's settings. Unless it is said below, a deep level stays put while those edges move, so its depth changes by that edge's shift.", "At a charge of +2, it has 4 P at 2.23 Å, where In had 4 P at 2.52 Å. At a charge of +1, with one unpaired electron and 61% of the atoms' spin on four P, it has 4 P at 2.25 to 2.30 Å, where In had 4 P at 2.52 Å. At a charge of 0, it has 4 P at 2.29 to 2.38 Å, where In had 4 P at 2.52 Å.", "These energies put the crystal 14 meV per atom above its competing phases of other formulas, which is within the functional's error, so it is taken as level with them, which narrows the chemical potentials' range or fixes them.", "At a charge of +1 the defect can capture a hole from the valence-band top, which frees 0.92 eV. The atoms then move, by 2.1 amu^½ Å in mass-weighted distance, and give 0.22 eV to phonons, so the emission peaks at 0.70 eV. Of that relaxation, 0.03 eV is the correction for the cell's size, mostly for the ions' polarisation beyond it. The motion and its forces are only those within the cell. By the forces that set off that motion, the phonons' mean energy is 33 meV, and so the Huang–Rhys factor is 6.6. That makes the band 0.20 eV wide at half its height in the cold, and 0.26 eV at 300 K. The two states' parabolas cross 0.56 eV up, which is the classical barrier to capture without light. Any error in HSE06's gap passes into these energies. Stiff modes rule the phonons' mean energy, so the Huang–Rhys factor is a lower bound. In our tests in GaN, this method's emission peaks were 0.15 to 0.9 eV too low.", "No run was made at a negative charge, since the search stops where PBEsol shows no level of the defect's own for more electrons, so such a state isn't ruled out.", "With the Fermi level less than 0.11 eV above the valence-band top its energy is below zero, so it would form until it had pushed the Fermi level back.", "The remaining notes are on the crystal's structure and ground state.", "At its size, the gap in r²SCAN+rVV10 is typically 20 to 40% too narrow, by our tests, and can be under half the real one."]}, "run_times": {"this_property": ["Our DFT code, r²SCAN single point, 2 runs (16 atoms): 5 s (3×3×3 k-mesh) and 8 s (5×5×5 k-mesh) on 4 vCPUs (AMD EPYC).", "Our DFT code, r²SCAN single point with band energies, 3 runs (16 atoms): from 6 s (3×3×3 k-mesh, bands at 2 k-points) to 12 s (3×3×3 k-mesh, bands at 22 k-points) on 4 vCPUs (AMD EPYC), summing to 28 s.", "Our DFT code, HSE06 single point (16 atoms, 4×4×4 k-mesh): 46 s on 16 vCPUs (AMD EPYC).", "Our DFT code, r²SCAN DFPT Γ-point phonons, permittivity and Born charges with their ground state (16 atoms, 4×4×4 k-mesh, 6×6×6 k-mesh for the density and further k-points of its own for the field's response): 83 s on 16 vCPUs (AMD EPYC).", "pydefect, finite-size charge corrections, 9 runs: 2 to 3 s each on 4 vCPUs (AMD EPYC), summing to 19 s.", "Its runs, timed or not, include those on the perfect crystal, and any on an element, but not those behind its hull of competing phases."]}}